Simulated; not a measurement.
{"formula": "Ca2AuN", "space_group": "R-3m", "property": "spin–orbit splittings at the band edges", "method": {"name": "r²SCAN with spin–orbit coupling", "program": "dft", "known_error": "In our tests on 11 semiconductors with no atom heavier than tellurium, r²SCAN's split-off energies were typically 5% under the measured ones (in Carrier and Wei, arXiv:cond-mat/0403409), while its gaps are usually too narrow, and its spin splittings have had only one test against measurement (Sakano et al., arXiv:1205.3005)."}, "notes": ["The bands, and so the gap, were made self-consistent with spin–orbit coupling, with no atom moved.", "The crystal has an inversion, which with time reversal keeps every level twofold, so no band's spins are split.", "Coordinates of k are in the reciprocal axes of the conventional cell.", "The remaining notes are on the crystal's structure and ground state.", "With spin–orbit coupling a gap in r²SCAN is usually too narrow, so it needn't be nearer the real one than the gap without."], "structure": {"cell": {"a": 3.632, "c": 21.17}, "sites": [["Ca", "6c", 0, 0, 0.225], ["Au", "3a", 0, 0, 0], ["N", "3b", 0, 0, 0.5]], "relaxed_in": "r²SCAN", "starting_structure": "a calculated one from the Alexandria database"}, "values": {"r²SCAN_gap_without_the_coupling_eV": 0.94, "r²SCAN_gap_with_the_coupling_eV": 0.82, "valence_top_at": "zone-boundary point k = (0.5, 0, 0.5)", "conduction_bottom_at": "zone-boundary point k = (0.5, 0, 0.5)", "valence_spin_splitting_meV": 0, "valence_spin_splitting_coefficient_α_eV_Å": 0, "conduction_spin_splitting_meV": 0, "conduction_spin_splitting_coefficient_α_eV_Å": 0}, "ground_state": {"method": "r²SCAN", "program": "dft", "energy_above_hull_meV_per_atom": 18, "magnetic_order": "none"}, "notes_on_the_results": {"notes": ["Without the coupling, neither edge is a threefold level that lies clear of the other bands, so no split-off energy is given.", "The remaining notes are on the crystal's structure and ground state.", "The crystal lies 18 meV per atom above another structure of this formula, a measured one (COD 1510065) in space group Cmcm.", "At its size, the gap in r²SCAN is typically 20 to 40% too narrow, by our tests, and can be under half the real one."]}, "run_times": {"this_property": ["r²SCAN+SOC single point with band energies (4 atoms, 242 k-points, with a search for the band edges over many further k-points): 6 s on 16 vCPUs (AMD EPYC)."]}}